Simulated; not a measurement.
{"formula": "Sc2O(TeO3)2", "space_group": "C2/c", "property": "refractive index and optical absorption", "method": {"name": "r²SCAN by independent particles, moved to HSE06's gap, without excitons, local fields, phonons or spin–orbit coupling", "program": "dft", "known_error": "In our tests on 54 crystals with direct gaps over 1.2 eV, it missed the refractive index measured below the gap by 3% on average, while Abbe numbers were about a quarter too high, and absorption near the edge was often only half the measured."}, "notes": ["If p, d or f levels of Te form a band edge, spin–orbit coupling mixes them, which can brighten a weak or forbidden transition, though not one that parity forbids.", "Coordinates of k are in the reciprocal axes of the conventional cell.", "The remaining notes are on the crystal's structure and ground state.", "The gap in r²SCAN is typically 20 to 30% too narrow, by our tests."], "values": {"refractive_index_at_long_wavelengths": 1.99, "electronic_permittivity": 3.95, "refractive_index_at_589_nm": 2.04, "refractive_index_at_589_nm_by_polarisation": {"nearly perpendicular to the bc plane": 2.01, "along b": 2.04, "at 5° from c": 2.06}, "birefringence_at_long_wavelengths": 0.044, "birefringence_at_589_nm": 0.046, "abbe_number": 28, "onset_of_direct_absorption_at_1_per_μm_eV": 4.97, "onset_above_band_gap_eV": 0.06, "onset_of_direct_absorption_at_10_per_μm_eV": 5.05, "direct_absorption_at_589_nm_per_μm": 0, "efficiency_of_an_ideal_solar_cell_0.5_μm_thick_by_direct_absorption_percent": 0.0}, "structure": {"cell": {"a": 9.273, "b": 8.039, "c": 9.933, "beta": 115.13}, "sites": [["Sc", "8f", 0.131, 0.0734, 0.4396], ["Te", "8f", 0.2154, 0.2549, 0.8009], ["O", "4e", 0, 0.9455, 0.25], ["O", "8f", 0.0992, 0.118, 0.0732], ["O", "8f", 0.1942, 0.4296, 0.0786], ["O", "8f", 0.2209, 0.2846, 0.3563]], "relaxed_in": "r²SCAN", "starting_structure": "a calculated one from the Alexandria database"}, "ground_state": {"method": "r²SCAN", "program": "dft", "energy_above_hull_meV_per_atom": 80, "magnetic_order": "none"}, "notes_on_the_results": {"notes": ["Every transition is moved up by 0.97 eV, which makes the least direct gap 4.97 eV, as in HSE06. The band gap in HSE06 is 4.91 eV, and without phonons nothing is absorbed between the two.", "The transition across r²SCAN's least direct gap, at a point near k = (0.13, 0.33, −0.53), is weak: its Kane energy 2|p|²/m is 0.34 eV, as a mean over polarisations. The first transition at that point whose mean Kane energy is 1 eV or more lies 1.20 eV higher. But absorption is strong just above that gap, so the transition across the least direct gap doesn't describe the edge.", "The polarisations' onsets lie close together: their spread, from where one reaches 1 per μm to where all do, is 0.04 eV.", "Up to 12 eV, the mean ε₂, smoothed by 0.1 eV, has a peak of 6.1 at 6.9 eV.", "The onsets share the error of HSE06's gap. In our tests on crystals other than halides to which it gave 4 to 6 eV, HSE06 missed 14 measured band gaps by 0.4 eV on average, nearly always too narrow, and 28 edges of absorption by as much, either way."]}, "run_times": {"this_property": ["HSE06 single point with band energies (22 atoms, 18 k-points, bands at 6 k-points): 20 s on 16 vCPUs (AMD EPYC).", "r²SCAN single point with independent-particle optics (22 atoms, 63 k-points, 186 bands, k·p interpolation between the k-points): 3.0 min on 4 vCPUs (AMD EPYC).", "r²SCAN single point with independent-particle optics (22 atoms, 63 k-points, 1 k-point for the optics, 60 empty bands): 58 s on 4 vCPUs (AMD EPYC).", "Together these used 21 vCPU-minutes."]}}